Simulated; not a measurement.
{"formula": "BaGa4Al3", "space_group": "P4/mmm", "property": "relaxed structure and formation energy", "method": {"name": "r²SCAN", "program": "dft", "known_error": "On alloys and other crystals with few anions or none in our tests, it missed measured formation enthalpies by 0.05 eV per atom and volumes by 1.5% on average. Its competing phases and elements may have used any of our builds. Put on one zero, their energies agreed within 0.13 meV per atom in nine of ten, but about one magnetic run in fifty ended in another state."}, "notes": ["A learned potential took the relaxation's first steps, and DFT finished it. No distortion of lower symmetry was looked for, except any that an order of spins or orbitals brings, so the crystal may be unstable against one.", "The hull is built from a list of measured and predicted phases of these elements, in the same method. Most of those were relaxed by a learned potential and then loosely by DFT, which in a few left the potential's cell as it was.", "The states at the Fermi level are averaged over about 0.1 eV.", "A label such as Al1 counts that element's sites, in the structure's order.", "The formation energy is relative to bcc Ba, α-Ga and fcc Al.", "Our list of phases has no other structure of this formula, so none was compared."], "structure": {"cell": {"a": 4.712, "c": 7.77}, "sites": [["Ba", "1a", 0, 0, 0], ["Ga", "4i", 0, 0.5, 0.3315], ["Al", "1b", 0, 0, 0.5], ["Al", "2h", 0.5, 0.5, 0.1719]], "relaxed_in": "r²SCAN", "before_relaxation": {"source": "a calculated one from the Alexandria database", "space_group": "P4/mmm", "cell": {"a": 4.76, "c": 7.816}, "sites": [["Ba", "1a", 0, 0, 0], ["Ga", "4i", 0, 0.5, 0.3304], ["Al", "1b", 0, 0, 0.5], ["Al", "2h", 0.5, 0.5, 0.1719]]}}, "values": {"formation_energy_eV_per_atom": -0.25, "energy_above_hull_meV_per_atom": 68, "cohesive_energy_eV_per_atom": 3.27, "band_gap_eV": 0.0, "states_at_fermi_level_per_eV_per_atom": 0.25, "unenhanced_sommerfeld_coefficient_mJ_per_K2_per_mol_of_atoms": 0.59, "density_g_per_cm3": 4.78, "volume_Å3_per_atom": 21.57, "magnetic_order": "none", "dimensions_of_bonding": 3, "is_polar": false, "nearest_neighbours_Å": {"Ga–Ga": 2.62, "Ga–Al": 2.66, "Ba–Ga": 3.49}, "neighbours": {"Ba": "8 Ga at 3.49 Å and 8 Al at 3.59 Å", "Ga": "1 Ga at 2.62 Å, 4 Al (2 at 2.66 and 2 at 2.70 Å) and 2 Ba at 3.49 Å [4 more Ga at 3.33 Å]", "Al1": "8 Ga at 2.70 Å [distorted cube]", "Al2": "4 Ga at 2.66 Å, 1 Al at 2.67 Å and 4 Ba at 3.59 Å"}, "lowest_mixture_of_other_formulas": [{"formula": "BaGa4", "space_group": "I4/mmm", "share_of_atoms": 0.625, "formation_energy_eV_per_atom": -0.509, "structure_is_from": "the Materials Project"}, {"formula": "Al", "share_of_atoms": 0.375}], "energy_above_that_mixture_meV_per_atom": 68}, "notes_on_the_results": {"notes": ["No moments survive from a start with parallel spins."]}, "run_times": {"relaxation_and_ground_state": ["The learned potential PET-MAD, first guess at the structure, which DFT may not use (8 atoms): 12 s on 4 vCPUs (AMD EPYC).", "r²SCAN single point, 4 runs (8 atoms): from 7 s (192 k-points, light settings) to 12 s (512 k-points) on 4 vCPUs (AMD EPYC), summing to 37 s.", "r²SCAN relaxation (8 atoms, 216 k-points, 5 steps): 13 s on 4 vCPUs (AMD EPYC).", "r²SCAN single point with band energies (8 atoms, 294 k-points, bands at 144 k-points): 6 s on 16 vCPUs (AMD EPYC).", "Together these used 5.7 vCPU-minutes."]}}